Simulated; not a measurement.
{"material": "amorphous SiO₂/largely crystalline HfO₂ with an oxide layer of 75% Mo and 25% Ba", "family": "dipole layers between amorphous silica and largely crystalline hafnia", "design": {"dopant": "Mo", "codopant": "Ba", "share": 25}, "added_cations_1e14_per_cm2": {"Ba": 1.81, "Mo": 5.44}, "method": "Learned potentials made this structure. NEP89 quenched the two films, and PET-MAD relaxed them, and then, with every mass set to 25 u, melted the middle of the stack at 5000 K, held it at 3200 K for 4.5 ps, cooled it to 1400 K in 9 ps and then to 100 K, and relaxed it. r²SCAN at 500 eV (PAW, Γ point, dipole correction) then relaxed it for up to 12 steps, towards 0.12 eV/Å. Atoms tagged 0 stayed where the potentials put them, and those tagged 2 moved as one body. The undoped stacks' and crystalline oxides' values were calculated beforehand in the DFT code, with the same PAW files. A threshold shift is the vacuum step of a blank, which is the same stack with a layer of HfO₂, less this stack's.", "check_against_measurements": "This method missed its check: for six elements, differences between mean shifts were 0.32 V off, where 0.25 was allowed and predicting no change gives 0.44. That supports a large change's direction, and not its size. The other quantities are unchecked. No measured shift was compared for Ba. No measured shift was compared for Mo.", "limits": "There is no silicon channel, gate metal or fixed charge, and the layer was put at the interface by hand. The potentials have no explicit long-range electrostatics. PET-MAD's energies favour large dipoles more than r²SCAN's do, so it probably exaggerates differences between layers. The slab's free faces can set its gap. The melt's height is fixed by an assumed volume for each oxide, which the added thickness mostly repeats.", "note": "This is one small glass. Its step scatters from glass to glass by 0.6 to 1.2 V, depending on the layer, so only the mean of many is a prediction. A state's shares are as the DFT code divides it among the atoms, and another division would give other shares.", "zero_of_the_shifts": "The blank only adds HfO₂ to HfO₂, which should shift nothing, yet its vacuum step lies 0.26 ± 0.05 V from that of the stack with no layer, for an unknown cause. So the zero of these shifts is unsure by about that much, and those from the blank were mostly more negative than the measured ones.", "threshold_shift_of_all_cells_V": {"mean": -0.727, "standard_error": 0.089, "cells": 125, "mean_from_the_stack_with_no_layer": -0.458}, "r2SCAN": {"vacuum_step_hafnia_less_silica_eV": -1.291, "slab_gap_eV": 2.414, "highest_filled_state_shares": {"O": 0.94, "Si": 0.0, "Hf": 0.06, "Mo": 0.0, "Ba": 0.0}, "lowest_empty_state_shares": {"O": 0.38, "Si": 0.0, "Hf": 0.03, "Mo": 0.59, "Ba": 0.0}, "threshold_shift_V": -0.131, "largest_force_left_eV_per_angstrom": 0.361, "dopants": {"Ba": {"effective_coordination_number": 4.36, "oxygen_bond_angstrom": 2.696, "share_of_its_oxygens_on_Si": 0.5, "share_of_its_oxygens_on_Hf": 0.0}, "Mo": {"effective_coordination_number": 4.08, "oxygen_bond_angstrom": 1.806, "share_of_its_oxygens_on_Si": 0.15, "share_of_its_oxygens_on_Hf": 0.42}}, "Si_O_Si_bridges": 45, "oxygens_on_one_Si": 6, "O_O_bonds": 0}, "structure_from_the_learned_potentials": {"cell_angstrom": [10.5, 10.5, 31.0], "elements": "O O Si O O O O O O Si Si O Si Si Si O O O Si O O O Si O O O Si Si O O Si O O O Si O Si O O Si O O O O O Si O Si O Si Si O O Si Si Si O O O O O Si O O O O Si Si O O O O Hf Hf O Hf O O Hf O Hf O O Hf Hf O Hf O Hf O O O O O O Hf O O O O O Hf O Hf O O Hf Hf O O Hf O O O O O O O O O Hf O O O O Hf O O Hf Hf Hf O O Hf O Hf Hf O O O O O Hf O Mo O Mo O O O O O Mo O O O O Ba O O Mo O O O O O O Mo Ba O Mo O", "tags": "1000010001111101010001000001111010010001110111011001110010010001001010101112121211112221212222111111221111212121222121221211221211112222222211221111111111111111111111111111", "positions_angstrom": [[5.408, 4.368, 10.387], [2.27, 1.735, 8.634], [4.449, 5.534, 6.436], [8.019, 7.15, 5.443], [8.524, 3.012, 6.668], [0.264, 3.163, 10.97], [5.318, 6.712, 5.695], [0.569, 9.319, 8.883], [6.514, 10.289, 7.934], [2.858, 0.773, 9.876], [10.465, 7.759, 12.453], [5.749, 8.448, 9.934], [0.011, 3.074, 13.566], [0.944, 0.166, 12.421], [6.81, 8.898, 8.751], [2.807, 4.331, 17.763], [5.598, 1.404, 6.07], [8.309, 9.1, 9.427], [6.651, 0.181, 6.335], [6.735, 7.722, 7.641], [9.37, 0.597, 8.087], [2.061, 10.118, 13.411], [8.494, 4.187, 7.78], [1.124, 5.967, 8.559], [9.398, 8.479, 7.134], [2.342, 7.92, 7.412], [1.857, 1.486, 7.046], [9.262, 3.361, 10.373], [2.813, 2.913, 11.146], [0.541, 7.508, 13.937], [8.553, 5.303, 12.326], [7.057, 4.287, 8.481], [8.857, 0.993, 15.574], [2.818, 5.676, 6.342], [5.484, 4.293, 8.825], [3.922, 8.223, 14.423], [4.62, 2.615, 6.568], [8.17, 0.663, 5.899], [8.886, 5.684, 7.364], [4.447, 7.81, 10.792], [10.27, 9.441, 12.278], [0.956, 8.42, 19.64], [1.88, 10.378, 6.814], [3.162, 7.277, 9.915], [1.407, 3.816, 13.145], [1.714, 6.53, 10.055], [4.791, 5.529, 8.031], [1.589, 3.835, 11.521], [4.296, 1.194, 10.653], [1.972, 9.331, 8.047], [1.638, 6.504, 7.092], [8.286, 2.216, 10.844], [0.045, 1.479, 13.018], [5.525, 5.015, 11.857], [9.27, 1.555, 6.764], [6.573, 7.714, 6.021], [0.726, 7.39, 11.038], [0.367, 1.914, 6.487], [4.869, 4.063, 5.836], [3.955, 1.482, 13.275], [4.868, 2.918, 8.17], [9.285, 6.987, 6.482], [3.149, 9.836, 9.039], [8.818, 4.886, 10.799], [9.59, 3.572, 8.808], [6.321, 9.27, 5.549], [4.078, 2.298, 11.925], [9.541, 9.507, 8.39], [1.65, 0.497, 10.979], [3.066, 2.214, 6.249], [1.998, 5.247, 10.956], [0.346, 6.641, 6.091], [1.328, 9.444, 21.285], [8.387, 4.235, 21.42], [9.911, 0.364, 21.844], [3.116, 0.648, 24.019], [6.648, 0.323, 21.965], [8.366, 9.739, 23.541], [4.747, 9.416, 21.499], [6.615, 7.334, 25.554], [0.19, 7.256, 15.931], [8.287, 3.938, 17.116], [10.19, 5.663, 21.856], [6.706, 6.599, 19.925], [10.116, 5.895, 24.031], [3.112, 4.521, 25.504], [8.369, 3.23, 25.127], [6.483, 8.307, 21.079], [4.867, 8.482, 25.125], [3.082, 8.454, 21.347], [1.367, 7.011, 23.738], [4.865, 1.766, 23.734], [4.866, 7.013, 23.736], [3.114, 9.772, 25.487], [9.686, 0.766, 18.13], [6.564, 1.645, 20.402], [8.242, 2.726, 19.951], [4.961, 2.708, 19.786], [8.215, 0.169, 19.935], [4.989, 0.173, 19.954], [10.114, 7.333, 25.554], [3.116, 5.894, 24.031], [3.243, 0.46, 21.858], [1.448, 4.45, 21.487], [6.714, 5.636, 21.842], [1.688, 8.592, 16.528], [6.615, 5.898, 24.028], [4.771, 4.301, 21.292], [10.12, 2.081, 25.547], [9.985, 8.296, 21.626], [8.366, 8.485, 25.126], [1.125, 5.29, 19.661], [8.371, 4.49, 23.548], [1.37, 1.765, 23.729], [1.362, 9.737, 23.54], [6.542, 3.13, 21.748], [6.618, 9.777, 25.497], [10.312, 3.132, 21.319], [4.871, 9.738, 23.541], [10.121, 4.523, 25.505], [9.94, 1.517, 20.18], [3.116, 2.078, 25.554], [10.472, 6.444, 17.904], [1.318, 0.718, 20.136], [4.862, 4.487, 23.548], [4.865, 3.23, 25.129], [8.468, 5.61, 19.949], [6.616, 4.524, 25.499], [3.32, 1.396, 20.006], [8.297, 9.359, 21.494], [10.243, 6.896, 19.981], [3.138, 5.507, 21.954], [8.365, 7.014, 23.736], [10.118, 0.646, 24.021], [6.616, 2.084, 25.55], [1.366, 8.481, 25.125], [6.616, 0.648, 24.022], [3.118, 7.331, 25.557], [10.115, 9.775, 25.496], [8.367, 1.765, 23.734], [1.017, 0.686, 16.063], [2.877, 3.132, 21.007], [1.369, 3.23, 25.127], [1.366, 4.486, 23.546], [8.611, 9.615, 18.115], [0.047, 3.048, 15.183], [3.034, 9.77, 16.93], [9.275, 4.099, 13.215], [9.448, 8.789, 16.799], [8.532, 8.21, 19.391], [6.908, 6.393, 17.859], [1.178, 5.44, 16.058], [10.18, 1.669, 16.405], [8.809, 6.324, 15.595], [5.726, 10.037, 13.508], [5.072, 5.566, 19.846], [6.179, 4.776, 15.573], [4.178, 3.002, 15.374], [0.305, 3.157, 17.834], [3.948, 8.97, 11.789], [4.01, 9.684, 13.584], [4.916, 6.513, 11.693], [7.066, 9.917, 17.551], [9.074, 6.854, 12.462], [4.798, 3.72, 12.605], [6.953, 5.218, 12.581], [2.917, 0.692, 18.08], [1.144, 4.768, 17.756], [7.809, 0.206, 12.049], [4.206, 8.802, 17.651], [7.547, 5.36, 16.512], [3.802, 0.092, 15.514]]}, "structure_after_r2SCAN": {"cell_angstrom": [10.5, 10.5, 31.0], "elements": "O O Si O O O O O O Si Si O Si Si Si O O O Si O O O Si O O O Si Si O O Si O O O Si O Si O O Si O O O O O Si O Si O Si Si O O Si Si Si O O O O O Si O O O O Si Si O O O O Hf Hf O Hf O O Hf O Hf O O Hf Hf O Hf O Hf O O O O O O Hf O O O O O Hf O Hf O O Hf Hf O O Hf O O O O O O O O O Hf O O O O Hf O O Hf Hf Hf O O Hf O Hf Hf O O O O O Hf O Mo O Mo O O O O O Mo O O O O Ba O O Mo O O O O O O Mo Ba O Mo O", "tags": "1000010001111101010001000001111010010001110111011001110010010001001010101112121211112221212222111111221111212121222121221211221211112222222211221111111111111111111111111111", "positions_angstrom": [[5.387, 4.356, 10.383], [2.27, 1.735, 8.634], [4.449, 5.534, 6.436], [8.019, 7.15, 5.443], [8.524, 3.012, 6.668], [0.297, 3.16, 10.929], [5.318, 6.712, 5.695], [0.569, 9.319, 8.883], [6.514, 10.289, 7.934], [2.859, 0.76, 9.849], [10.558, 7.625, 12.457], [5.744, 8.439, 9.931], [-0.028, 2.99, 13.524], [1.03, 0.115, 12.381], [6.81, 8.898, 8.751], [2.952, 3.656, 17.658], [5.598, 1.404, 6.07], [8.312, 9.093, 9.423], [6.651, 0.181, 6.335], [6.735, 7.722, 7.641], [9.37, 0.597, 8.087], [2.235, 10.285, 13.355], [8.494, 4.187, 7.78], [1.124, 5.967, 8.559], [9.398, 8.479, 7.134], [2.342, 7.92, 7.412], [1.857, 1.486, 7.046], [9.279, 3.34, 10.369], [2.741, 2.702, 11.457], [0.724, 7.234, 13.867], [8.561, 5.25, 12.336], [7.057, 4.287, 8.481], [8.698, 0.729, 15.265], [2.818, 5.676, 6.342], [5.484, 4.293, 8.825], [3.775, 8.298, 14.601], [4.62, 2.615, 6.568], [8.17, 0.663, 5.899], [8.886, 5.684, 7.364], [4.463, 7.79, 10.794], [10.428, 9.314, 12.342], [1.05, 7.726, 19.419], [1.88, 10.378, 6.814], [3.189, 7.249, 9.909], [1.29, 3.891, 13.162], [1.783, 6.434, 10.042], [4.791, 5.529, 8.031], [1.601, 3.797, 11.561], [4.31, 1.225, 10.549], [1.972, 9.331, 8.047], [1.638, 6.504, 7.092], [8.319, 2.184, 10.84], [0.071, 1.413, 12.908], [5.527, 4.993, 11.854], [9.27, 1.555, 6.764], [6.573, 7.714, 6.021], [0.767, 7.223, 11.039], [0.367, 1.914, 6.487], [4.869, 4.063, 5.836], [4.458, 1.292, 13.183], [4.868, 2.918, 8.17], [9.285, 6.987, 6.482], [3.149, 9.836, 9.039], [8.84, 4.864, 10.806], [9.59, 3.572, 8.808], [6.321, 9.27, 5.549], [4.208, 2.223, 11.902], [9.541, 9.507, 8.39], [1.636, 0.412, 10.899], [3.066, 2.214, 6.249], [2.168, 5.098, 10.85], [0.346, 6.641, 6.091], [1.456, 8.73, 21.048], [8.509, 3.498, 21.17], [10.033, -0.386, 21.587], [3.227, -0.148, 23.772], [6.766, -0.441, 21.712], [8.477, 8.944, 23.293], [4.854, 8.664, 21.25], [6.726, 6.538, 25.307], [0.426, 6.718, 15.804], [8.423, 3.287, 16.869], [10.295, 4.897, 21.62], [6.816, 5.866, 19.699], [10.227, 5.099, 23.783], [3.223, 3.725, 25.257], [8.48, 2.435, 24.88], [6.59, 7.559, 20.845], [4.978, 7.686, 24.877], [3.199, 7.698, 21.091], [1.478, 6.216, 23.491], [4.976, 0.97, 23.486], [4.978, 6.218, 23.489], [3.225, 8.976, 25.24], [9.678, 0.202, 17.846], [6.676, 0.913, 20.172], [8.35, 2.006, 19.726], [5.076, 1.966, 19.542], [8.338, -0.54, 19.696], [5.095, -0.569, 19.71], [10.226, 6.538, 25.306], [3.227, 5.099, 23.783], [3.328, -0.307, 21.597], [1.57, 3.705, 21.246], [6.817, 4.87, 21.588], [1.865, 8.083, 16.436], [6.726, 5.102, 23.78], [4.886, 3.548, 21.03], [10.231, 1.285, 25.3], [10.085, 7.542, 21.419], [8.477, 7.689, 24.878], [1.294, 4.676, 19.464], [8.482, 3.694, 23.3], [1.481, 0.969, 23.481], [1.473, 8.941, 23.293], [6.647, 2.373, 21.517], [6.729, 8.981, 25.249], [10.443, 2.4, 21.045], [4.982, 8.942, 23.294], [10.232, 3.728, 25.258], [10.071, 0.797, 19.927], [3.227, 1.282, 25.307], [10.569, 5.775, 17.705], [1.426, -0.007, 19.859], [4.973, 3.692, 23.301], [4.976, 2.435, 24.882], [8.584, 4.902, 19.721], [6.728, 3.728, 25.251], [3.43, 0.647, 19.734], [8.41, 8.62, 21.246], [10.336, 6.206, 19.781], [3.268, 4.736, 21.706], [8.476, 6.218, 23.489], [10.229, -0.15, 23.774], [6.727, 1.288, 25.303], [1.477, 7.685, 24.878], [6.727, -0.148, 23.775], [3.23, 6.536, 25.309], [10.226, 8.979, 25.248], [8.478, 0.969, 23.487], [0.818, 0.29, 15.716], [2.968, 2.385, 20.721], [1.48, 2.434, 24.879], [1.477, 3.69, 23.298], [8.718, 8.98, 17.888], [-0.012, 2.793, 15.12], [3.319, 9.175, 16.542], [9.193, 3.96, 13.184], [9.622, 8.194, 16.594], [8.648, 7.544, 19.148], [7.08, 5.771, 17.627], [1.52, 4.955, 15.937], [10.041, 1.283, 16.178], [9.046, 5.751, 15.407], [5.89, 9.622, 13.449], [5.213, 4.8, 19.569], [6.413, 4.312, 15.294], [4.269, 2.775, 15.39], [0.422, 2.589, 17.674], [3.935, 8.912, 11.829], [4.157, 9.692, 13.588], [4.915, 6.49, 11.707], [7.198, 9.257, 17.256], [9.125, 6.787, 12.506], [4.828, 3.674, 12.582], [6.959, 5.214, 12.555], [3.048, -0.028, 17.806], [1.303, 4.169, 17.59], [7.985, 0.226, 12.244], [4.526, 8.249, 17.247], [7.775, 4.783, 16.288], [4.014, 0.079, 15.408]]}, "run_times": ["melt and quench of 2 cells with the learned potential PET-MAD, 64 runs (172 atoms): 2,215 to 5,011 s each on 4 vCPUs (AMD EPYC, Intel Xeon).", "r²SCAN relaxation, 128 runs (172 atoms): 112 to 2,247 s each on 16 vCPUs (AMD EPYC, Intel Xeon).", "HSE06 single point, 4 runs (172 atoms): 556 to 752 s each on 16 vCPUs (AMD EPYC, Intel Xeon)."]}